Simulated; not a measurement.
{"formula": "CaScPt2", "space_group": "P4/mmm", "property": "electron–phonon coupling and superconductivity", "method": {"name": "Harmonic phonons and their coupling to the electrons by linear response in PBEsol, with spin–orbit coupling, and then the isotropic Eliashberg equations, with an assumed μ* of 0.13, the conventional value (arXiv:cond-mat/9604124), which we take at the phonons' root mean square energy", "program": "dft", "known_error": "In our tests on 11 heavy superconductors it gave 0.4 to 3.4 times the measured transition temperatures, and typically 0.8 times."}, "notes": ["The mesh of phonons stands for a supercell 12 Å wide. The electrons' smearing of 0.4 eV, with which the phonons were calculated, can hide a weak charge-density wave. For the sums over the Fermi surface, the phonons and their coupling were interpolated onto a much denser mesh.", "With an eighth of the points on the mesh for the Fermi surface, λ comes out within 1%. The full mesh's density of states is within 3% of the converged one. The phonons' own mesh wasn't refined. At q = (0, 0, 0.5), q = (0.5, 0, 0.5) and q = (0.5, 0.5, 0.5) in the reciprocal axes of the cell that is given, where a distortion would double the primitive cell, the phonons are merely interpolated, so an instability there could be missed.", "A transition temperature of zero means that none was found down to 0.1 K.", "It's in PBEsol since we don't run r²SCAN's linear response with spin–orbit coupling."], "caution": "Some of these results are doubtful; see the notes after them.", "values": {"electron_phonon_coupling_lambda": 0.26, "lambda_by_the_element_that_moves": {"Ca": 0.03, "Sc": 0.05, "Pt": 0.19}, "three_lowest_branches_share_of_lambda_percent": 49, "most_strongly_coupled_share_of_the_zone_that_gives_half_of_lambda_percent": 43, "superconducting_temperature_K": 0.0, "superconducting_temperature_at_other_mu_star_K": {"0.10": 0, "0.16": 0}, "superconducting_temperature_anisotropic_K": 0.0, "sommerfeld_coefficient_with_phonon_enhancement_mJ_per_K2_per_mol_of_formula_units": 5.9, "states_of_both_spins_at_fermi_level_per_eV_per_atom": 0.5, "plasma_energy_eV": 6.0, "root_mean_square_fermi_speed_1e6_m_per_s": 0.72, "coupling_weighted_logarithmic_mean_phonon_energy_meV": 9.5, "coupling_weighted_root_mean_square_phonon_energy_meV": 15, "lambda_times_mean_square_phonon_energy_meV2": 59, "phonon_energy_below_which_half_of_lambda_lies_meV": 8.4, "highest_phonon_energy_meV": 36}, "structure": {"cell": {"a": 3.325, "c": 6.985}, "sites": [["Ca", "1a", 0, 0, 0], ["Sc", "1b", 0, 0, 0.5], ["Pt", "2h", 0.5, 0.5, 0.284]], "relaxed_in": "r²SCAN", "starting_structure": "a calculated one from the Alexandria database"}, "ground_state": {"method": "r²SCAN", "program": "dft", "energy_above_hull_meV_per_atom": 0, "magnetic_order": "none"}, "notes_on_the_results": {"notes": ["The values aren't for the structure given, but for the one to which it relaxes again in PBEsol without spin–orbit coupling, where its volume is 2.5% smaller."]}, "run_times": {"this_property": ["PBEsol single point (4 atoms, 128 k-points): 7 s on 4 vCPUs (Intel Xeon).", "PBEsol relaxation, 2 runs (4 atoms): 17 s (486 k-points, 6 steps) and 36 s (2,744 k-points, 5 steps) on 4 vCPUs (Intel Xeon).", "PBEsol+SOC DFPT electron–phonon coupling with its ground state, Boltzmann resistivity and Eliashberg equations (4 atoms, 432 k-points, 16-point q-mesh, 16,000-point fine k- and q-mesh): 33 min on 60 vCPUs (Intel Xeon).", "Together these used 33 vCPU-hours."]}}